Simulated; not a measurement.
{"formula": "Ca4GaBi", "space_group": "C2/c", "property": "plasma frequency and Fermi velocity", "method": {"name": "r²SCAN", "program": "The DFT code and BoltzTraP2 26.3.1", "known_error": "In our tests on 28 metals, its plasma frequencies missed the measured ones by 13% in the median and were mostly too high, most of all in the magnets Fe and FeSn, at 1.7 and 2.6 times the measured."}, "notes": ["BoltzTraP2 interpolated the bands from 9014 irreducible k-points. The sums over the Fermi surface are at 300 K, without spin–orbit coupling. The plasma frequency is Drude's, unscreened. All electrons are taken to have one mean free path λ, which isn't calculated. Correlations that make electrons heavier are left out.", "These are the figures of the magnetic order that is given, and can change much with that order."], "caution": "The crystal's structure or ground state is in some doubt; see the notes after the results.", "structure": {"cell": {"a": 9.75, "b": 14.113, "c": 6.686, "beta": 120.11}, "sites": [["Ca", "8f", 0.117, 0.1728, 0.0881], ["Ca", "8f", 0.2103, 0.4373, 0.2915], ["Ga", "4e", 0, 0.0008, 0.25], ["Bi", "4e", 0, 0.6349, 0.25]], "relaxed_in": "r²SCAN", "starting_structure": "a calculated one from the Alexandria database"}, "values": {"plasma_frequency_eV": 2.21, "rms_fermi_velocity_1e5_m_per_s": 6.34, "resistivity_times_mean_free_path_1e-16_ohm_m2": 71.9, "lowest_plasma_frequency_eV": 0.77, "highest_plasma_frequency_eV": 3.55, "resistivity_times_mean_free_path_along_best_axis_1e-16_ohm_m2": 32.4, "resistivity_times_mean_free_path_along_worst_axis_1e-16_ohm_m2": 320, "spin_polarisation_of_current_percent": 2}, "ground_state": {"method": "r²SCAN", "program": "dft", "energy_above_hull_meV_per_atom": 56, "magnetic_order": "ferromagnetic", "kind_of_order_is_decided_in_this_method": false}, "notes_on_the_results": {"notes": ["The plasma frequency is 3.55 eV along c, 1.19 normal to the bc plane and 0.77 along b, with a root mean square of 2.21.", "The resistivity times λ is 32.4 × 10⁻¹⁶ Ω m² at 2° from c, 129 at 2° from the normal to the bc plane and 320 along b, with a harmonic mean of 71.9.", "The mean plasma frequency is 1.58 eV for the majority spin and 1.55 eV for the minority spin, which add in squares. In these sums the two spins have 0.08 and 0.08 states per eV and atom, with root-mean-square velocities of 6.35 and 6.33 × 10⁵ m/s. With one relaxation time, the current's spin polarisation is 2%, in favour of the majority spin.", "The remaining notes are on the crystal's structure and ground state.", "The magnetic order is undecided, since a rougher run with opposed spins, which are slight within the atomic spheres, ended near or below parallel spins and wasn't followed up. DFT often gives a metal weak moments that the real one lacks, so this one's may not be real."]}, "run_times": {"this_property": ["r²SCAN single point with band energies, 21 runs (12 atoms, 240 k-points, spin-polarised): from 42 s (bands at 63 k-points) to 2.7 min (bands at 1,127 k-points) on 16 vCPUs, summing to 41 min.", "BoltzTraP2, band interpolation and Boltzmann transport, 4 runs (12 atoms, 10 bands): from 5 s (63 irreducible k-points) to 10 s (1,208 irreducible k-points) on 4 vCPUs (AMD EPYC), summing to 25 s.", "BoltzTraP2, band interpolation and Boltzmann transport, 2 runs (12 atoms, 10 bands): 33 s (3,208 irreducible k-points) and 4.1 min (9,014 irreducible k-points) on 32 vCPUs (AMD EPYC).", "Together these used 13 vCPU-hours."]}}